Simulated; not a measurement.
{"property": "hyperfine couplings of a paramagnetic defect, as ESR and ENDOR would see them", "host": "bixbyite In₂O₃", "formula": "In2O3", "defect": "N on a site of O next to Zn on a site of In", "symbol": "N_O–Zn_In", "charge": -1, "spin_S": "1/2", "lies_on": "site 2 of In's 2 kinds (6 O at a mean 2.19 Å in the crystal)", "method": "Every coupling is calculated by DFT, and not measured, in the plane-wave PAW program VASP 6.6.1 (a patched build), with the tensors as in Szász, Hornos, Marsman and Gali (Phys. Rev. B 88, 075202). Each is under its method's name: the screened hybrid HSE06; DD-PBE0, an unscreened hybrid with a share of 1/ε∞ = 0.232 of exact exchange (with ε∞ from r²SCAN in our DFT code); the meta-GGA r²SCAN; or the GGA PBEsol. With less exact exchange a trapped carrier tends to spread further. The cell has 160 sites, on r²SCAN's lattice from our DFT code, with one mean-value k-point, a cutoff of 400 eV and the PAW files In_d, N, O and Zn_GW. The starting structure and the spin came from an earlier search over sites, shapes and spins, in r²SCAN and HSE06 in our DFT code. HSE06 relaxed it at that spin, aiming at forces under 0.05 eV/Å. Each method was then made self-consistent at that one structure and spin, from HSE06's orbitals. To show the one k-point's error, which is probably smaller in the hybrids, PBEsol was also run on a 2×2×2 Monkhorst–Pack mesh. The contact term includes VASP's perturbative term for the core's polarisation at N and O, which VASP finds with a GGA's potential in every method. It leaves out the frozen core's polarisation at In and Zn. The calculation is scalar-relativistic, with no spin–orbit coupling, and so has no g shift and no orbital term. It has no vibrations either. Nuclear spins, moments and abundances are from EasySpin's table, after Stone (IAEA INDC(NDS)-0658 and 0650). For Zn the quadrupole moment is from Stone's later table (INDC(NDS)-0833).", "lab_check": "For nuclei other than transition-metal guests' own, the method passed its check against 73 measured couplings of 45 centres: HSE06's median error in a coupling's size was 7%, with 65 within 30%. DD-PBE0's was 7%, r²SCAN's 10% and PBEsol's 19%. HSE06's median error in 16 measured quadrupole couplings' sizes was 8%, and 58 of 71 centres had the point group of their source's model. Signs weren't checked, and many of the measured values were read from abstracts or from others' tables. Another 8 measured centres have no finished calculation.", "known_error": "In tests in HSE06 on a few centres, the largest coupling of the atom with the most spin changed by up to 7% in a cell twice as large (5 centres, in SiC, AlN, Si₃N₄ and HfO₂), by up to 3% with a higher cutoff and finer grids (9 centres), and by under 1% when relaxed further (10). In the first two of those tests, weaker couplings changed by up to 11% and 6%. All of those were at the Γ point. For five more centres in smaller cells of InGaZnO₄, In₂O₃ and ZnO, three of them at a mean-value point, the higher cutoff and finer grids changed none by over 4%. In narrower gaps the spin reaches further, and the errors are larger: for Se⁺ in Si, in PBEsol, 512 sites on a mesh changed the nearest Si's coupling by about 20%, and a weaker one by over a factor of two. Each PAW file was tested on a few small radicals or free ions, against all-electron X2C in PySCF in the same functional, with the coupling's operator by our own code. Each isotope below has VASP's error in a for the worst test with s-like spin, and for the worst with pure p or d spin, whose a comes from polarisation alone, where there was such a test. Those errors are percentages of the all-electron HSE06 value, and a positive one lies on the side away from zero. With p or d spin, much of r²SCAN's and PBEsol's difference from HSE06 in a is this error in the core's treatment, so b and the atoms' spins compare the functionals more fairly. The field gradients weren't tested in that way. Quadrupole couplings of B, Zn, Ga, Ge and In may be somewhat off. Searching 61 defects again, with three times the random moves, found a lower state at 7 of their 183 stable charges (4%).", "definitions": "Couplings are for H = S·A·I, with the state's whole spin S, and include the sign of the isotope's magnetic moment. The isotropic part a is the contact term. The axial part b is half of the dipolar principal value of largest size, so an axial tensor has a + 2b along its axis and a − b across it. At g = 2, 28.0 MHz splits a line by 1 mT. Vzz is the electric field gradient's principal value of largest size, and η is |Vxx − Vyy|/|Vzz|. In the methods other than HSE06, b and Vzz are from the principal values whose axes lie nearest to HSE06's. An atom's spin is the net spin, in electrons, of all the space that is nearer to it than to any other atom, so a vacancy's is shared among its neighbours. The parts by angular momentum are those within its PAW sphere, which misses much of a diffuse orbital and can take in some of a neighbour's. Places are in Å from the defect's middle. They and the axes are in the Cartesian frame of the primitive cell below. A small v is a vacancy.", "structure_in_HSE06": {"in_words": "One N lies on a 4-fold site of O, with 3 In at 2.11 to 2.16 Å and 1 Zn at 2.63 Å. One Zn lies on a 6-fold site of In, with 5 O at 2.01 to 2.22 Å. Those two atoms are 2.63 Å apart.", "atoms_as_element_x_y_z_spin": ["N -0.73 -0.84 0.70 0.89", "Zn 0.73 0.84 -0.70 0.02", "O 2.18 1.75 -1.77 0.00", "O 2.10 -0.19 0.45 0.02", "In -1.57 -1.78 -0.99 -0.01", "In 0.95 -1.44 1.90 -0.01", "In -1.56 0.75 1.89 0.00", "O -0.14 2.06 0.90 0.02", "O -0.13 -0.56 -2.15 0.02", "O -0.59 2.20 -1.85 0.00", "O -2.58 -2.94 0.58 0.03", "O -0.25 -0.21 3.41 0.00"]}, "spin_on_all_atoms_by_element": {"HSE06": {"In": -0.02, "N": 0.89, "O": 0.11, "Zn": 0.02}, "DD-PBE0": {"In": -0.01, "N": 0.89, "O": 0.11, "Zn": 0.02}, "r²SCAN": {"In": -0.02, "N": 0.87, "O": 0.13, "Zn": 0.02}, "PBEsol": {"In": -0.01, "N": 0.8, "O": 0.18, "Zn": 0.02}, "PBEsol on the mesh": {"In": -0.01, "N": 0.81, "O": 0.18, "Zn": 0.02}}, "isotopes": {"¹⁴N": {"I": "1", "γ/2π_MHz/T": 3.078, "Q_barn": 0.02044, "natural_abundance_percent": 99.632, "tests_on_radicals": {"with s-like spin": {"all_electron_a_in_HSE06_MHz": 127, "VASP's_error_percent": {"HSE06": 2, "r²SCAN": 13, "PBEsol": 5}}, "with pure p spin": {"all_electron_a_in_HSE06_MHz": 26.2, "VASP's_error_percent": {"HSE06": 6, "r²SCAN": 67, "PBEsol": 22}}, "VASP's_error_in_b_in_HSE06_percent": 3}}, "⁶⁷Zn": {"I": "5/2", "γ/2π_MHz/T": 2.669, "Q_barn": 0.122, "natural_abundance_percent": 4.1, "tests_on_radicals": {"with s-like spin": {"all_electron_a_in_HSE06_MHz": 577, "VASP's_error_percent": {"HSE06": -2, "r²SCAN": -1, "PBEsol": 0}}, "VASP's_error_in_b_in_HSE06_percent": 3}}, "¹¹⁵In": {"I": "9/2", "γ/2π_MHz/T": 9.386, "Q_barn": 0.77, "natural_abundance_percent": 95.71, "tests_on_radicals": {"with s-like spin": {"all_electron_a_in_HSE06_MHz": 3007, "VASP's_error_percent": {"HSE06": -3, "r²SCAN": 0, "PBEsol": 1}}, "with pure p spin": {"all_electron_a_in_HSE06_MHz": -489, "VASP's_error_percent": {"HSE06": -3, "r²SCAN": 2, "PBEsol": -2}}, "VASP's_error_in_b_in_HSE06_percent": 0}}, "¹⁷O": {"I": "5/2", "γ/2π_MHz/T": -5.774, "Q_barn": -0.0256, "natural_abundance_percent": 0.038, "tests_on_radicals": {"with s-like spin": {"all_electron_a_in_HSE06_MHz": -275, "VASP's_error_percent": {"HSE06": 3, "r²SCAN": 15, "PBEsol": 6}}, "with pure p spin": {"all_electron_a_in_HSE06_MHz": -58.8, "VASP's_error_percent": {"HSE06": 5, "r²SCAN": 69, "PBEsol": 19}}, "VASP's_error_in_b_in_HSE06_percent": 2}}}, "about_the_shells": "No symmetry was imposed on the runs. The approximate point group has those of the crystal's operations that keep the nearby atoms within 0.07 Å (0.2 Å in a flexible network, if its bonds match), and the main spins and their couplings within 15%, in HSE06 or on a mesh if one was run. Spins and tensors are averaged over it, since the supercell and its k-point often have less symmetry than the defect. Where they split like nuclei by more than that, the group found is too low. A shell is the nuclei of one element that lie about as far from the defect's middle and whose principal values match within about 5% of the largest, by symmetry or by chance. Its values are their mean, and its place, neighbours and axis are those of one of them. Only the defect's own atoms, those with the most spin and the most strongly coupled are given, and none that lies nearly as close to the defect's image in the next cell. The values are for one frozen structure, whose spin can be gathered on fewer atoms than ESR finds. A real centre that hops or tunnels between like distortions shows their average, and one on another of the host's sites may differ.", "approximate_point_group": "C1", "shells": [{"nucleus": "¹⁴N", "count": 1, "role": "the defect's own and the one with the most spin in HSE06", "place_Å": "-0.73 -0.84 0.70", "neighbours": "3 In at 2.11 to 2.16 Å", "spin_on_each_atom": {"HSE06": 0.89, "DD-PBE0": 0.887, "r²SCAN": 0.871, "PBEsol": 0.804, "PBEsol on the mesh": 0.806}, "spin_in_its_sphere_in_HSE06": {"s": 0.021, "p": 0.558}, "isotropic_a_MHz": {"HSE06": 27.1, "DD-PBE0": 26.5, "r²SCAN": 54.5, "PBEsol": 22.1, "PBEsol on the mesh": 22.1}, "core's_part_of_a_in_HSE06_MHz": -40.6, "axial_b_MHz": {"HSE06": 38.9, "DD-PBE0": 38.8, "r²SCAN": 38.7, "PBEsol": 34.9, "PBEsol on the mesh": 34.9}, "principal_values_in_HSE06_MHz": [105, -12.0, -11.6], "axis_of_b_in_HSE06": "0.58 0.62 -0.53", "quadrupole_coupling_eQVzz/h_MHz": {"HSE06": 4.83, "DD-PBE0": 4.83, "r²SCAN": 4.7, "PBEsol": 4.24, "PBEsol on the mesh": 4.2}, "η_in_HSE06": 0.05}, {"nucleus": "⁶⁷Zn", "count": 1, "role": "the defect's own", "place_Å": "0.73 0.84 -0.70", "from_the_nearest_atom_with_the_most_spin_Å": 2.63, "neighbours": "5 O at 2.01 to 2.22 Å", "spin_on_each_atom": {"HSE06": 0.016, "DD-PBE0": 0.016, "r²SCAN": 0.017, "PBEsol": 0.023, "PBEsol on the mesh": 0.023}, "spin_in_its_sphere_in_HSE06": {"s": -0.003, "d": 0.01}, "isotropic_a_MHz": {"HSE06": -12.8, "DD-PBE0": -13.0, "r²SCAN": -17.0, "PBEsol": -12.2, "PBEsol on the mesh": -12.4}, "axial_b_MHz": {"HSE06": 1.82, "DD-PBE0": 1.85, "r²SCAN": 2.16, "PBEsol": 2.6, "PBEsol on the mesh": 2.59}, "principal_values_in_HSE06_MHz": [-14.9, -14.4, -9.19], "axis_of_b_in_HSE06": "0.64 0.59 -0.49", "quadrupole_coupling_eQVzz/h_MHz": {"HSE06": 8.88, "DD-PBE0": 8.9, "r²SCAN": 8.72, "PBEsol": 8.58, "PBEsol on the mesh": 8.66}, "η_in_HSE06": 0.98}, {"nucleus": "¹¹⁵In", "count": 1, "place_Å": "-1.57 -1.78 -0.99", "from_the_nearest_atom_with_the_most_spin_Å": 2.11, "neighbours": "1 N at 2.11 Å and 5 O at 2.20 to 2.23 Å", "spin_on_each_atom": {"HSE06": -0.007, "DD-PBE0": -0.007, "r²SCAN": -0.008, "PBEsol": -0.006, "PBEsol on the mesh": -0.006}, "spin_in_its_sphere_in_HSE06": {"s": -0.008, "p": -0.007, "d": 0.002}, "isotropic_a_MHz": {"HSE06": -223, "DD-PBE0": -219, "r²SCAN": -227, "PBEsol": -221, "PBEsol on the mesh": -223}, "axial_b_MHz": {"HSE06": -2.83, "DD-PBE0": -2.74, "r²SCAN": -3.33, "PBEsol": -1.55, "PBEsol on the mesh": -1.49}, "principal_values_in_HSE06_MHz": [-229, -221, -219], "axis_of_b_in_HSE06": "0.48 0.47 0.74", "quadrupole_coupling_eQVzz/h_MHz": {"HSE06": -216, "DD-PBE0": -215, "r²SCAN": -208, "PBEsol": -204, "PBEsol on the mesh": -202}, "η_in_HSE06": 0.64}, {"nucleus": "¹¹⁵In", "count": 1, "place_Å": "-1.56 0.75 1.89", "from_the_nearest_atom_with_the_most_spin_Å": 2.16, "neighbours": "1 N at 2.16 Å and 5 O at 2.18 to 2.24 Å", "spin_on_each_atom": {"HSE06": -0.004, "DD-PBE0": -0.004, "r²SCAN": -0.005, "PBEsol": -0.003, "PBEsol on the mesh": -0.003}, "spin_in_its_sphere_in_HSE06": {"s": -0.007, "p": -0.005, "d": 0.002}, "isotropic_a_MHz": {"HSE06": -197, "DD-PBE0": -194, "r²SCAN": -202, "PBEsol": -198, "PBEsol on the mesh": -201}, "axial_b_MHz": {"HSE06": -3.26, "DD-PBE0": -3.18, "r²SCAN": -3.63, "PBEsol": -2.22, "PBEsol on the mesh": -2.14}, "principal_values_in_HSE06_MHz": [-204, -196, -191], "quadrupole_coupling_eQVzz/h_MHz": {"HSE06": -181, "DD-PBE0": -180, "r²SCAN": -173, "PBEsol": -170, "PBEsol on the mesh": -170}, "η_in_HSE06": 0.97}, {"nucleus": "¹¹⁵In", "count": 1, "place_Å": "0.95 -1.44 1.90", "from_the_nearest_atom_with_the_most_spin_Å": 2.16, "neighbours": "5 O at 2.15 to 2.28 Å and 1 N at 2.16 Å", "spin_on_each_atom": {"HSE06": -0.005, "DD-PBE0": -0.005, "r²SCAN": -0.006, "PBEsol": -0.004, "PBEsol on the mesh": -0.004}, "spin_in_its_sphere_in_HSE06": {"s": -0.007, "p": -0.006, "d": 0.002}, "isotropic_a_MHz": {"HSE06": -191, "DD-PBE0": -188, "r²SCAN": -193, "PBEsol": -190, "PBEsol on the mesh": -190}, "axial_b_MHz": {"HSE06": -3.76, "DD-PBE0": -3.68, "r²SCAN": -4.2, "PBEsol": -2.69, "PBEsol on the mesh": -2.67}, "principal_values_in_HSE06_MHz": [-199, -189, -185], "axis_of_b_in_HSE06": "0.66 -0.25 0.71", "quadrupole_coupling_eQVzz/h_MHz": {"HSE06": -122, "DD-PBE0": -122, "r²SCAN": -118, "PBEsol": -116, "PBEsol on the mesh": -115}, "η_in_HSE06": 0.65}, {"nucleus": "¹⁷O", "count": 1, "place_Å": "-2.58 -2.94 0.58", "from_the_nearest_atom_with_the_most_spin_Å": 2.8, "neighbours": "4 In at 2.17 to 2.20 Å", "spin_on_each_atom": {"HSE06": 0.027, "DD-PBE0": 0.028, "r²SCAN": 0.032, "PBEsol": 0.041, "PBEsol on the mesh": 0.041}, "spin_in_its_sphere_in_HSE06": {"s": 0.002, "p": 0.023}, "isotropic_a_MHz": {"HSE06": -11.0, "DD-PBE0": -10.9, "r²SCAN": -12.3, "PBEsol": -8.84, "PBEsol on the mesh": -8.54}, "core's_part_of_a_in_HSE06_MHz": 3.75, "axial_b_MHz": {"HSE06": -4.97, "DD-PBE0": -5.04, "r²SCAN": -5.83, "PBEsol": -6.95, "PBEsol on the mesh": -6.99}, "principal_values_in_HSE06_MHz": [-21.0, -6.3, -5.85], "axis_of_b_in_HSE06": "0.66 0.74 0.15", "quadrupole_coupling_eQVzz/h_MHz": {"HSE06": 1.09, "DD-PBE0": 1.08, "r²SCAN": 0.98, "PBEsol": 0.72, "PBEsol on the mesh": 0.7}, "η_in_HSE06": 0.28}, {"nucleus": "¹⁷O", "count": 1, "place_Å": "2.10 -0.19 0.45", "from_the_nearest_atom_with_the_most_spin_Å": 2.92, "neighbours": "1 Zn at 2.07 Å and 3 In at 2.18 to 2.24 Å", "spin_on_each_atom": {"HSE06": 0.025, "DD-PBE0": 0.025, "r²SCAN": 0.029, "PBEsol": 0.037, "PBEsol on the mesh": 0.036}, "spin_in_its_sphere_in_HSE06": {"s": 0.001, "p": 0.022}, "isotropic_a_MHz": {"HSE06": -9.79, "DD-PBE0": -9.73, "r²SCAN": -11.2, "PBEsol": -9.43, "PBEsol on the mesh": -9.0}, "core's_part_of_a_in_HSE06_MHz": 3.53, "axial_b_MHz": {"HSE06": -4.8, "DD-PBE0": -4.86, "r²SCAN": -5.51, "PBEsol": -6.51, "PBEsol on the mesh": -6.38}, "principal_values_in_HSE06_MHz": [-19.4, -5.32, -4.66], "axis_of_b_in_HSE06": "0.99 -0.02 0.14", "quadrupole_coupling_eQVzz/h_MHz": {"HSE06": 1.74, "DD-PBE0": 1.74, "r²SCAN": 1.74, "PBEsol": 1.79, "PBEsol on the mesh": 1.82}, "η_in_HSE06": 0.29}, {"nucleus": "¹⁷O", "count": 1, "place_Å": "-0.13 -0.56 -2.15", "from_the_nearest_atom_with_the_most_spin_Å": 2.92, "neighbours": "3 In at 2.13 to 2.22 Å and 1 Zn at 2.20 Å", "spin_on_each_atom": {"HSE06": 0.021, "DD-PBE0": 0.022, "r²SCAN": 0.024, "PBEsol": 0.03, "PBEsol on the mesh": 0.031}, "spin_in_its_sphere_in_HSE06": {"s": 0.001, "p": 0.019}, "isotropic_a_MHz": {"HSE06": -7.65, "DD-PBE0": -7.57, "r²SCAN": -8.11, "PBEsol": -5.92, "PBEsol on the mesh": -5.72}, "core's_part_of_a_in_HSE06_MHz": 3.02, "axial_b_MHz": {"HSE06": -4.19, "DD-PBE0": -4.24, "r²SCAN": -4.65, "PBEsol": -5.29, "PBEsol on the mesh": -5.44}, "principal_values_in_HSE06_MHz": [-16.0, -3.76, -3.15], "axis_of_b_in_HSE06": "0.04 0.18 0.98", "quadrupole_coupling_eQVzz/h_MHz": {"HSE06": 1.58, "DD-PBE0": 1.59, "r²SCAN": 1.6, "PBEsol": 1.61, "PBEsol on the mesh": 1.66}, "η_in_HSE06": 0.59}], "agreement_between_methods": {"about": "Each is against HSE06. The overlap is 1 − Σ|s − s′|/Σ(|s| + |s′|) over all atoms, and is 1 where their spins are the same. The counts and the mean are over the shells above that have a principal value of 5 MHz or more in HSE06, and the mean is of the changes' sizes, in the principal value whose axis lies nearest to that of HSE06's largest. DD-PBE0 has nearly HSE06's share of exact exchange in this host, so their agreement is little test.", "DD-PBE0": {"overlap_of_the_atoms'_spins": 1.0, "shells_with_the_same_sign_of_a": "8 of 8", "same_strongest_shell": true, "mean_change_in_the_largest_principal_value_percent": 1}, "r²SCAN": {"overlap_of_the_atoms'_spins": 0.98, "shells_with_the_same_sign_of_a": "8 of 8", "same_strongest_shell": true, "mean_change_in_the_largest_principal_value_percent": 13}, "PBEsol": {"overlap_of_the_atoms'_spins": 0.92, "shells_with_the_same_sign_of_a": "8 of 8", "same_strongest_shell": true, "mean_change_in_the_largest_principal_value_percent": 6}}, "host_crystal": {"space_group": "Ia-3", "primitive_cell_Å": ["5.0785 5.0785 5.0785", "5.0785 -5.0785 -5.0785", "-5.0785 5.0785 -5.0785"], "supercell_matrix": [[-1, 1, 0], [-1, -1, -2], [-1, -2, -1]], "nearest_image_Å": 14.4}, "run_times": ["a rough start in PBEsol or PBEsol+U, an HSE06 relaxation, and the couplings in HSE06 and then in the three other methods, and in PBEsol on a mesh, in VASP (160 atoms): 11,366 s on 32 vCPUs (AMD EPYC)."]}